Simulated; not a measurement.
{"formula": "ZrTa6C3S6", "space_group": "C2/m", "property": "optical response and colour of a metal", "method": {"name": "r²SCAN", "program": "dft", "known_error": "In our tests on 21 metals, its reflectance near 633 nm missed the measured one by 4 percentage points in the median, but by 19 to 28 in copper, TiN and AuAl₂, and in an earlier test by 38 in VN."}, "notes": ["The spectrum is that of independent particles, without local fields or spin–orbit coupling. The free electrons' damping isn't calculated, but taken as 0.1 eV. The transitions between bands are smeared by 0.1 eV, and their lifetimes, which would smooth peaks and dips, are left out.", "A reflectance is a flat surface's at normal incidence, and the colour is that of its mirror reflection in daylight. They and ε are means over polarisations. The film is free-standing and has that mean ε, and the sunlight is AM1.5G. The sphere is far smaller than the wavelength, and a value for a range is a mean over photon energy. The dip is the lowest clear local minimum from 390 to 750 nm, and its place is only rough.", "The lowest plasmon is taken as the first energy at which ε₁ rises through zero with an ε₂ under 2, or under 5 if that zero is sharp. The strongest peak of energy loss can lie far higher. Over 8 eV ε₁ often grazes zero, so the plasmon can be many eV wide, and another zero could have counted. Its energy hasn't been tested against measurement."], "structure": {"cell": {"a": 5.762, "b": 9.982, "c": 9.101, "beta": 102.26}, "sites": [["Zr", "2a", 0, 0, 0], ["Ta", "4i", 0.1236, 0, 0.3762], ["Ta", "8j", 0.1254, 0.334, 0.3749], ["C", "2d", 0, 0.5, 0.5], ["C", "4h", 0, 0.1684, 0.5], ["S", "4i", 0.2753, 0, 0.8143], ["S", "8j", 0.2301, 0.1682, 0.187]], "relaxed_in": "r²SCAN", "starting_structure": "a guess, made by putting other elements into another crystal's structure, and relaxing or resizing it with learned potentials"}, "values": {"unscreened_plasma_energy_of_free_electrons_eV": 3.02, "least_unscreened_plasma_energy_over_polarisations_eV": 2.06, "polarisation_of_plasmon_and_onset": "in the direction in which the crystal conducts best", "lowest_plasmon_eV": 22.02, "interband_onset_eV": null, "reflectance_percent": {"450 nm": 31, "550 nm": 36, "633 nm": 40, "650 nm": 42}, "permittivity_at_633_nm": {"ε1": 2.8, "ε2": 8.5}, "dip_in_reflectance": {"wavelength_nm": 440, "reflectance_percent": 30}, "interband_ε2": {"0.5 eV": 61, "0.75 eV": 38, "1 eV": 29, "1.25 eV": 19, "1.5 eV": 11, "2 eV": 8.4, "3 eV": 9.3, "5 eV": 8.6}, "colour_CIELAB": {"L*": 67, "a*": 1, "b*": 6, "C*": 7}, "sunlight_absorbed_by_an_opaque_piece_percent": 50, "daylight_through_a_10_nm_film_percent": 45, "width_of_hyperbolic_range_eV": 0.0, "absorption_of_a_small_sphere_in_water_um2_per_um3": {"400 to 700 nm": 19, "700 to 1350 nm": 8.0}, "mean_interband_ε2_from_800_to_2500_nm": 29}, "ground_state": {"method": "r²SCAN", "program": "dft", "energy_above_hull_meV_per_atom": 29, "magnetic_order": "none"}, "notes_on_the_results": {"notes": ["The free electrons' plasma energy is 3.02 eV (3.4 along b, 3.4 along a and 2.1 perpendicular to the ab plane). The plasmon is given for light polarised in the direction in which the crystal conducts best. That polarisation's ε₁ first rises through zero at 2.09 eV, but with an ε₂ of 7.0 that is too damped to count as a plasmon. The lowest zero that is sharp, or has little loss, is the plasmon at 22.02 eV.", "Up to 8 eV, the mean ε₂ of the transitions between bands has a local peak of 10 at 3.3 eV. For light polarised in the direction in which the crystal conducts best, the ε₂ of the transitions between bands is already over 1 at 0.3 eV, the lowest energy that is looked at, so no onset is given. A clear window, in which it stays under 1 just above the plasmon, is looked for only where the plasmon lies under 5 eV.", "At 633 nm, by axis, ε is −1.3 + 7.3i along b, −1.3 + 7.1i along a and 11 + 11i perpendicular to the ab plane. Depending on the polarisation, the reflectance runs from 39 to 41%, a contrast of 2 points.", "Between 0.5 and 5 eV, a small sphere of it in water absorbs with its most prominent peak at 1.86 eV, where its cross-section for each volume is 20 μm² per μm³ and ε is −2.6 + 7.2i for the polarisation that absorbs most. By 5 eV that cross-section has risen further, to 36. The sphere's plasmon needs ε₁ near −3.5 and a small ε₂.", "From 0.41 eV to 2.10 eV, ε₁ is negative for one polarisation and positive for another, and that is the widest of several such stretches. But to count as hyperbolic it has to be larger in size than ε₂ in both, and no such range is 0.05 eV wide. Within that stretch it comes nearest at 1.66 eV, where ε is −7.0 + 8.3i along b and 8.8 + 10i perpendicular to the ab plane."]}, "run_times": {"this_property": ["r²SCAN single point with independent-particle optics (16 atoms, 245 k-points, 183 bands, k·p interpolation between the k-points): 86 s on 16 vCPUs (AMD EPYC)."]}}